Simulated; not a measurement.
{"formula": "Ba2Sr(BO3)2", "space_group": "R-3m", "property": "refractive index and optical absorption", "method": {"name": "r²SCAN by independent particles, moved to HSE06's gap, without excitons, local fields, phonons or spin–orbit coupling", "program": "dft", "known_error": "In our tests on 54 crystals with direct gaps over 1.2 eV, it missed the refractive index measured below the gap by 3% on average, while Abbe numbers were about a quarter too high, and absorption near the edge was often only half the measured."}, "notes": ["The remaining notes are on the crystal's structure and ground state.", "The gap in r²SCAN is typically 20 to 30% too narrow, by our tests."], "caution": "The crystal's structure or ground state is in some doubt; see the notes after the results.", "values": {"refractive_index_at_long_wavelengths": 1.75, "electronic_permittivity": 3.06, "refractive_index_at_589_nm": 1.77, "refractive_index_at_589_nm_by_polarisation": {"across c": 1.8, "along c": 1.72}, "birefringence_at_long_wavelengths": 0.076, "birefringence_at_589_nm": 0.081, "abbe_number": 53, "onset_of_direct_absorption_at_1_per_μm_eV": 6.12, "onset_above_band_gap_eV": 0.9, "onset_of_direct_absorption_at_10_per_μm_eV": 6.94, "direct_absorption_at_589_nm_per_μm": 0, "efficiency_of_an_ideal_solar_cell_0.5_μm_thick_by_direct_absorption_percent": 0.0}, "structure": {"cell": {"a": 5.517, "c": 18.761}, "sites": [["Ba", "6c", 0, 0, 0.2111], ["Sr", "3a", 0, 0, 0], ["B", "6c", 0, 0, 0.4231], ["O", "18h", 0.1449, 0.8551, 0.5771]], "relaxed_in": "r²SCAN", "starting_structure": "a calculated one from the Open Quantum Materials Database"}, "ground_state": {"method": "r²SCAN", "program": "dft", "energy_above_hull_meV_per_atom": 7, "magnetic_order": "none"}, "notes_on_the_results": {"notes": ["Every transition is moved up by 1.05 eV, which makes the least direct gap 5.21 eV, as in HSE06. That is also its band gap.", "The transition across r²SCAN's least direct gap, at Γ, is forbidden or nearly so: its Kane energy 2|p|²/m is under 0.01 eV. The first transition at that point whose mean Kane energy is 1 eV or more lies 0.86 eV higher.", "Direct absorption that is under 1 per μm, but can still matter in a thick piece, begins at the least direct gap of 5.21 eV.", "Some polarisation reaches 1 per μm at 6.09 eV, and at 6.50 eV all of them do, a spread of 0.40 eV. By axis, it is first reached at 6.09 eV across c and 6.50 eV along c.", "Up to 12 eV, the mean ε₂, smoothed by 0.1 eV, has peaks of 2.8 at 8.0 eV, 4.4 at 9.3 eV and 3.2 at 11.6 eV.", "The onsets share the error of HSE06's gap. In our tests on crystals other than halides to which it gave 4 to 6 eV, HSE06 missed 14 measured band gaps by 0.4 eV on average, nearly always too narrow, and 28 edges of absorption by as much, either way.", "The remaining notes are on the crystal's structure and ground state.", "The crystal lies 7 meV per atom above another structure of this formula, one from OQMD in space group C2/m."]}, "run_times": {"this_property": ["HSE06 single point with band energies (11 atoms, 36 k-points, bands at 2 k-points): 10 s on 16 vCPUs (AMD EPYC).", "r²SCAN single point with independent-particle optics, 2 runs (11 atoms, 100 k-points): 9 s (1 k-point for the optics, 36 empty bands) and 4.8 min (51 empty bands, k·p interpolation between the k-points) on 4 vCPUs (AMD EPYC).", "Together these used 23 vCPU-minutes."]}}